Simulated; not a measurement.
{"formula": "Ba2InSbSe5", "space_group": "Cmc2_1", "property": "Seebeck coefficient against doping and temperature", "of": {"carriers": "electrons"}, "method": {"name": "Boltzmann equation at a constant relaxation time, on r²SCAN's bands with spin–orbit coupling and without rVV10", "program": "The DFT code and BoltzTraP2 26.3.1", "known_error": "In our only tests with gaps over 1 eV in r²SCAN, on three oxides and TiCoSb, whose gaps reach 2.2 eV, it fell short of all 14 measured coefficients, typically by a third. Our checks add no k-points between the lines that a note describes, so a value can occasionally be off by several times what they show, above all where many bands cross near an edge, as in a supercell."}, "notes": ["Each mass is that of one parabolic band with as many electrons and the same conductivity or Seebeck coefficient.", "While one sign of carrier conducts, the coefficient depends on how the relaxation time changes with energy, and not on its length. The second set of values has scattering in proportion to the density of states, which in doped crystals missed measurements by more, nearly always falling short, and sometimes had the wrong sign.", "Doping only moves the Fermi level in the static crystal's bands, which is crude at 10²¹ per cm³. Phonon drag and polarons are left out, and whether the crystal can be so doped or so heated isn't calculated.", "The remaining notes are on the crystal's structure and ground state.", "Without spin–orbit coupling, a narrow gap in r²SCAN+rVV10 of a compound of Sb, Te, Hg or Tl can be too wide as well as too narrow."], "caution": "Some of these results are doubtful; see the notes after them.", "structure": {"cell": {"a": 4.304, "b": 19.022, "c": 13.157}, "sites": [["Ba", "4a", 0, 0.1134, 0], ["Ba", "4a", 0, 0.1297, 0.3788], ["In", "4a", 0, 0.4393, 0.2418], ["Sb", "4a", 0, 0.218, 0.6658], ["Se", "4a", 0, 0.0439, 0.6306], ["Se", "4a", 0, 0.2836, 0.0252], ["Se", "4a", 0, 0.3104, 0.3213], ["Se", "4a", 0, 0.3545, 0.687], ["Se", "4a", 0, 0.4963, 0.9121]], "relaxed_in": "r²SCAN+rVV10", "starting_structure": "a measured one from the Crystallography Open Database"}, "values": {"net_doping_per_cm3": [1e+18, 1e+19, 1e+20, 1e+21], "seebeck_coefficient_microvolt_per_K": {"300 K": [-337, -165, -98, -20], "600 K": [-496, -308, -168, -47], "900 K": [-582, -392, -218, -70]}, "seebeck_coefficient_with_scattering_by_density_of_states_microvolt_per_K": {"300 K": [-273, -95, 19, -25], "600 K": [-377, -186, -38, -37], "900 K": [-456, -262, -97, -50]}, "seebeck_coefficient_by_axis_microvolt_per_K": {"a": {"300 K": [-348, -180, -118, -23], "600 K": [-526, -338, -189, -49], "900 K": [-609, -417, -236, -71]}, "b": {"300 K": [-319, -138, -20, 31], "600 K": [-422, -230, -75, 13], "900 K": [-489, -297, -120, -3]}, "c": {"300 K": [-327, -150, -57, null], "600 K": [-445, -255, -103, -27], "900 K": [-506, -322, -146, -68]}}, "conductivity_over_relaxation_time_1e18_per_ohm_m_s": {"300 K": [0.1, 0.98, 6.5, 38], "600 K": [0.076, 0.73, 5.8, 37], "900 K": [0.059, 0.58, 5.2, 36]}, "conductivity_over_relaxation_time_by_axis_1e18_per_ohm_m_s": {"a": {"300 K": [0.17, 1.7, 14, 110], "600 K": [0.15, 1.5, 13, 110], "900 K": [0.13, 1.3, 13, 100]}, "b": {"300 K": [0.049, 0.43, 1.4, 1.2], "600 K": [0.025, 0.23, 1.1, 1.5], "900 K": [0.013, 0.12, 0.8, 1.6]}, "c": {"300 K": [0.091, 0.82, 3.9, null], "600 K": [0.053, 0.49, 2.9, 4.9], "900 K": [0.031, 0.29, 2.1, 6.1]}}, "undoped_seebeck_coefficient_microvolt_per_K": {"600 K": -364, "900 K": -238}, "undoped_seebeck_coefficient_with_scattering_by_density_of_states_microvolt_per_K": {"600 K": -858, "900 K": -544}, "undoped_seebeck_coefficient_by_axis_microvolt_per_K": {"a": {"600 K": -476, "900 K": -372}, "b": {"600 K": -609, "900 K": -328}, "c": {"600 K": -40, "900 K": 143}}, "undoped_conductivity_over_relaxation_time_1e18_per_ohm_m_s": {"600 K": 9.5e-05, "900 K": 0.0067}, "undoped_conductivity_over_relaxation_time_by_axis_1e18_per_ohm_m_s": {"a": {"600 K": 0.00018, "900 K": 0.014}, "b": {"600 K": 2.7e-05, "900 K": 0.0013}, "c": {"600 K": 8.2e-05, "900 K": 0.0051}}, "undoped_carriers_of_each_sign_per_cm3": {"600 K": 850000000000000.0, "900 K": 7.6e+16}, "fermi_level_above_the_conduction_band_bottom_eV": {"300 K": [-0.03, 0.04, 0.16, 0.4], "600 K": [-0.15, -0.02, 0.13, 0.4], "900 K": [-0.3, -0.12, 0.08, 0.4]}, "conductivity_mass_in_electron_masses": {"300 K": [0.27, 0.29, 0.43, 0.75], "600 K": [0.37, 0.39, 0.48, 0.76], "900 K": [0.48, 0.49, 0.55, 0.77]}, "seebeck_mass_in_electron_masses": {"300 K": [0.3, 0.33, 0.76, 0.68], "600 K": [0.51, 0.54, 0.78, 0.79], "900 K": [0.69, 0.71, 0.8, 0.8]}, "highest_power_factor_over_relaxation_time_1e10_W_per_m_K2_s": {"300 K": 6.8, "600 K": 18, "900 K": 29}, "doping_at_that_power_factor_per_cm3": {"300 K": 2e+20, "600 K": 2e+20, "900 K": 3e+20}, "seebeck_coefficient_at_that_power_factor_microvolt_per_K": {"300 K": -83, "600 K": -126, "900 K": -152}, "with_a_coefficient_of_at_least_100_microvolt_per_K": {"highest_power_factor_over_relaxation_time_1e10_W_per_m_K2_s": {"300 K": 6.2}, "doping_at_that_power_factor_per_cm3": {"300 K": 9e+19}, "seebeck_coefficient_at_that_power_factor_microvolt_per_K": {"300 K": -100}}, "gap_of_these_bands_eV": 1.12}, "ground_state": {"method": "r²SCAN+rVV10", "program": "dft", "energy_above_hull_meV_per_atom": 0, "magnetic_order": "none"}, "notes_on_the_results": {"notes": ["The bands have a gap of 1.12 eV, against a gap of 1.14 eV without spin–orbit coupling.", "The sums count the calculated bands' states within 1.2 eV of the band edges, with BoltzTraP2's limit on the Fermi function's argument (fd._FD_XMAX) set to 60. For the second set, our script finds the mean squared velocity at each energy in bins of 0.005 meV, on up to eight randomly shifted k-meshes.", "BoltzTraP2 interpolated the bands from 943 k-points that symmetry leaves distinct, and misses further points near the edges by about 1 meV. The crystal's lattice planes lie up to 13.2 Å apart, so each k-point near a band edge was put on a line of 16 across the zone, at right angles to those planes. As a check, the sums were repeated with lines of half as many, and with a Fourier series that is smoother from one line to the next, each time with other random shifts. That changes the given tables of Seebeck coefficients and conductivities by 5% or less, with a coefficient's size taken as at least 86 μV/K and at most 500. Any that it changes by over 5%, or doesn't give, is null, as is an axis's coefficient wherever its conductivity is. So is any mass or power factor that rests on one, or itself changes by over 10%, or whose best doping isn't settled.", "The undoped values hang on the gap, and the coefficient above all on the assumption that electrons and holes have the same relaxation time. At 600 and 900 K they hold only for a perfect crystal, since a real one's defects can outnumber so few carriers. At 300 K so few carriers cross the gap that they aren't given.", "The values without an axis are for grains of all orientations side by side. It can conduct under 5% as well along b and along c as it does at best, so the coefficient there is of little use, and a few carriers of the other sign can set it.", "The highest power factor is sought among the dopings of 10¹⁷ to 10²¹ per cm³ that give the coefficient the carriers' own sign, and leave the Fermi level within 0.5 eV of the gap. At 300 K its coefficient is under 100 μV/K in size, so the carriers' own conduction of heat would leave a poor thermoelectric."]}, "run_times": {"this_property": ["r²SCAN single point, 2 runs (18 atoms): 50 s (20 k-points) and 2.4 min (80 k-points) on 4 vCPUs (Intel Xeon).", "r²SCAN single point with band energies, 2 runs (18 atoms, 20 k-points): 12 s (bands at 21 k-points) and 18 s (bands at 49 k-points) on 16 vCPUs (AMD EPYC).", "r²SCAN single point with band energies (18 atoms, 20 k-points, bands at 17 k-points): 2.0 min on 4 vCPUs (Intel Xeon).", "r²SCAN+SOC single point with band energies, 4 runs (18 atoms, 20 k-points): from 29 s (bands at 4 k-points) to 3.8 min (bands at 137 k-points) on 16 vCPUs (AMD EPYC), summing to 8.6 min.", "r²SCAN+SOC single point with band energies, 5 runs (18 atoms, 20 k-points): from 8.6 min (bands at 138 k-points) to 14 min (bands at 139 k-points) on 16 vCPUs (Intel Xeon), summing to 57 min.", "BoltzTraP2, band interpolation and Boltzmann transport, 3 runs (18 atoms, 26 bands): from 34 s (501 irreducible k-points) to 40 s (943 irreducible k-points) on 4 vCPUs (AMD EPYC), summing to 1.8 min.", "Together these used 18 vCPU-hours."]}}